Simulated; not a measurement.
{"formula": "PbCuAsS3", "space_group": "Pmn2_1", "property": "an insulator's quasiparticle gap, with spin–orbit coupling", "method": {"name": "G₀W₀ with spin–orbit coupling, starting from the crystal as relaxed in r²SCAN", "program": "dft", "run_in": "G₀W₀ with spin–orbit coupling", "as_run": ["G₀W₀ from r²SCAN, by the DFT code, on the structure that r²SCAN relaxed in the DFT code, with the screening's full dependence on frequency and without phonons. Each band edge is then moved as spin–orbit coupling moves it in r²SCAN."], "by_quantity": ["band gap, least direct gap: G₀W₀ from r²SCAN, plus r²SCAN's shift by spin–orbit coupling"], "in_general": "One step of many-body perturbation theory corrects the band edges, usually r²SCAN's. With elements beyond Ni, each then moves as spin–orbit coupling moves it in r²SCAN. Excitons and phonons are left out. On 23 heavy-atom crystals it missed measured gaps by 0.2 eV on average and 0.9 at worst, mostly too wide. Beyond those, CsF's was 0.8 too narrow. Those tests extrapolated the basis, where this calculation takes the DFT code's correction for it, and their errors needn't hold where compact d or f levels form a band edge. The DFT code calculates the quasiparticle levels, and r²SCAN's with and without the coupling. Our own scripts extrapolate the first in k-points, apply the DFT code's correction for the incomplete basis, interpolate them onto the crystal's denser bands, and add the coupling's effect.", "caveats": ["No parameter was fitted to measurement, but r²SCAN is G₀W₀'s usual start here because it came nearest to measured gaps in tests, which may have included this crystal."]}, "notes": ["G₀W₀ from r²SCAN, by the DFT code, on the structure that r²SCAN relaxed in the DFT code, with the screening's full dependence on frequency and without phonons. Each band edge is then moved as spin–orbit coupling moves it in r²SCAN."], "caution": "Some of these results are doubtful; see the notes after them.", "structure": {"cell": {"a": 7.615, "b": 8.148, "c": 8.954}, "sites": [["Pb", "2a", 0, 0.0485, 0], ["Pb", "2a", 0, 0.419, 0.308], ["Cu", "4b", 0.239, 0.226, 0.7304], ["As", "2a", 0, -0.0002, 0.4667], ["As", "2a", 0, 0.5671, 0.8814], ["S", "2a", 0, 0.2472, 0.5828], ["S", "2a", 0, 0.7177, 0.1], ["S", "4b", 0.2249, 0.0467, 0.3039], ["S", "4b", 0.2279, 0.3953, 0.9373]], "relaxed_in": "r²SCAN", "starting_structure": "a measured one from the Crystallography Open Database"}, "values": {"band_gap_by_G₀W₀_plus_r²SCAN's_shift_by_spin–orbit_coupling_in_eV": 1.36, "least_direct_gap_by_G₀W₀_plus_r²SCAN's_shift_by_spin–orbit_coupling_in_eV": 1.37, "excess_of_the_least_direct_gap_over_the_band_gap_by_G₀W₀_plus_r²SCAN's_shift_by_spin–orbit_coupling_in_eV": 0}, "notes_on_the_results": {"notes": ["Band gap in G₀W₀, with spin–orbit coupling: 1.36 eV, direct, at a point near k = (0, 0.02, 0). Here k is in the reciprocal axes of the conventional cell. Without the coupling the band gap is 1.78 eV. The steps and the error that follow are of that gap.", "In r²SCAN, G₀W₀'s two edge states lie 1.06 eV apart. With bare exact exchange in place of r²SCAN's exchange and correlation they would lie 9.6 eV apart, so screening takes back 7.8 eV. The quasiparticles' weights Z are 0.70 at the top and 0.79 at the bottom.", "Convergence: 8 k-points, with the screening and the empty bands cut off at 100 eV, give an unconverged 1.27 eV between the final edge states. Extrapolating the mesh, from 4 and 8 points, changes that by +0.02 eV. The DFT code's own correction for the incomplete basis, taken from two further runs on that finer mesh, one without it and one with it and with the program's own choice of bands and screening cutoff, changes those states' separation by +0.49 eV. The numerical error is about ±0.25 eV, mostly from the basis. That error's share from the basis isn't measured for this crystal, but is taken as 40% of the correction, and at least 0.25 eV.", "The compact d levels of Cu converge very slowly with the basis in GW, so where they form a band edge, the gap rests on the DFT code's correction for that basis, and may be off by a few tenths of an eV."], "on_the_method": {"caveats": ["The compact d levels of Cu converge very slowly with the basis in GW, so where they form a band edge, the gap rests on the DFT code's correction for that basis, and may be off by a few tenths of an eV.", "The numerical error is about ±0.25 eV, mostly from the basis. That error's share from the basis isn't measured for this crystal, but is taken as 40% of the correction, and at least 0.25 eV."], "uncertainty_of_the_calculation": {"band gap": "0.25 eV"}}}, "run_times": {"this_calculation": ["G₀W₀@r²SCAN quasiparticle energies with their ground state, 2 runs (24 atoms, 1,394 bands, 100 eV screening cutoff): 11 min (4 k-points) and 16 min (8 k-points) on 16 vCPUs (Intel Xeon).", "G₀W₀@r²SCAN quasiparticle energies without the basis correction, with their ground state (24 atoms, 8 k-points, 1,394 bands, 100 eV screening cutoff): 52 s on 16 vCPUs (Intel Xeon).", "G₀W₀@r²SCAN quasiparticle energies with the basis correction, with their ground state (24 atoms, 8 k-points, 824 bands, 101 eV screening cutoff): 43 s on 16 vCPUs (Intel Xeon).", "r²SCAN single point with band energies, 2 runs (24 atoms, 3×3×3 k-mesh): 27 s (bands at 1 k-point) and 34 s (bands at 3 k-points) on 4 vCPUs (AMD EPYC).", "r²SCAN+SOC single point with band energies (24 atoms, 3×3×3 k-mesh, with a search for the band edges over many further k-points): 18 min on 16 vCPUs (AMD EPYC).", "Together these used 12 vCPU-hours."]}}